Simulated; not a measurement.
{"formula": "CuZnNiF6", "space_group": "P4_2nm", "property": "magnetic ground state among collinear orders", "method": {"name": "r²SCAN+U (U = 3 eV on Cu and 2.4 eV on Ni)", "program": "dft", "known_error": "On oxides and halides with a U in our tests, it told rightly whether a magnet has a net moment or is an antiferromagnet in 158 of 184, missed measured ordered moments by 0.3 μB on average, and gave an order to 10 of 11 that really have none. Its competing phases and elements may have used one too. Put on one zero, their energies agreed within 0.13 meV per atom in nine of ten, but about one magnetic run in fifty ended in another state."}, "notes": ["The moments are spins alone, and a site's is that within a sphere whose radius is about 0.4 of its atom's shortest bond.", "In our tests on five chlorides and bromides, the gap in r²SCAN with a U was up to 1.5 eV too narrow. We have tested no fluoride, whose gap may be several eV too narrow.", "Where Cu is beyond divalent, the gap and the moments can be false: r²SCAN with a U gave both to LaCuO₃, whose films are paramagnetic metals (Wang et al., arXiv:2504.07369, 2025)."], "caution": "Some of these results are doubtful; see the notes after them.", "structure": {"cell": {"a": 4.615, "c": 9.513}, "sites": [["Cu", "2a", 0, 0, 0], ["Zn", "2a", 0, 0, 0.3316], ["Ni", "2a", 0, 0, 0.6665], ["F", "4c", 0.1976, 0.1976, 0.829], ["F", "4c", 0.2041, 0.2041, 0.5005], ["F", "4c", 0.1996, 0.1996, 0.1679]], "relaxed_in": "r²SCAN+U (U = 3 eV on Cu and 2.4 eV on Ni)", "starting_structure": "a calculated one from the Alexandria database"}, "values": {"magnetic_order": "ferrimagnetic", "kind_of_order_is_decided_in_this_method": false, "net_moment_μB_per_formula_unit": 1.0, "magnetisation_T": 0.12, "site_moments_μB": {"Cu": -0.82, "Ni": 1.74}, "list_of_orders": [{"order": "the ground state's order (spins opposed in all of the Cu–Ni pairs at 3.17 Å, all at 3.63 Å and none of the Cu–Cu pairs at 4.61 Å)", "energy_meV_per_magnetic_atom": -9.7}, {"order": "spins opposed in none of the Cu–Ni pairs at 3.17 Å, all at 3.63 Å and none of the Cu–Cu pairs at 4.61 Å", "energy_meV_per_magnetic_atom": -9.6}, {"order": "spins opposed in none of the Cu–Ni pairs at 3.17 Å, half at 3.63 Å and all of the Cu–Cu pairs at 4.61 Å", "energy_meV_per_magnetic_atom": -7.9}, {"order": "parallel spins", "energy_meV_per_magnetic_atom": 0}]}, "ground_state": {"method": "r²SCAN+U", "program": "dft", "energy_above_hull_meV_per_atom": 14}, "notes_on_the_results": {"notes": ["By their coarse meshes of k-points, the list's energies can be several meV off.", "The magnetic order is undecided, since the lowest states are too close to rank with confidence. One of them has opposed spins and no net moment, and the values are for another. Spins are opposed in all of the Cu–Ni pairs at 3.17 Å and in all at 3.63 Å.", "This is the lowest state found from 16 collinear starts. The list's distances and energies, per Cu or Ni atom, are from rougher runs with fewer k-points, on the structure relaxed from parallel spins. With the full k-points, and relaxed only where that promised a gain, this state lies 9.7 meV per Cu or Ni atom below parallel spins. Relaxing this order promised next to no gain, so its structure is the one to which the parallel start relaxed. The list leaves out further states, from −6.6 up.", "The electrons with a U may settle in several states, and this is the lowest that a search found in this cell."]}}